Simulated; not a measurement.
{"formula": "CuZn3InS5", "space_group": "P1", "property": "surface energy and band edges", "of": {"face": "(0 1 -1)", "terminations": ["ZnS, with ZnS at 0.47 Å and CuS at 1.23 Å beneath it as cut", "S, with Zn at 0.09 Å beneath it as cut"]}, "method": {"name": "r²SCAN on a slab", "program": "dft"}, "notes": ["The cut breaks 6.2 Zn–S (2.33 to 2.39 Å) and 3.1 Cu–S (2.30 to 2.31 Å) bonds per nm², for the two new faces together.", "The slab's two sides differ, so its energy and stress are their means, and any pair of numbers is in the order of the terminations.", "The slab is bare and stoichiometric. A learned potential (PET-OMat) chose its cut.", "The remaining notes are on the crystal's structure and ground state.", "r²SCAN puts Cu's and Ag's filled d levels too high, so such a compound's gap is typically 0.6 to 1.1 eV too narrow, and can close."], "caution": "Some of these results are doubtful; see the notes after them.", "values": {"mean_surface_energy_J_per_m2": null, "ionisation_energy_eV": null, "electron_affinity_eV": null}, "structure": {"cell": {"a": 6.321, "b": 6.658, "c": 10.172, "alpha": 109.11, "beta": 90.02, "gamma": 89.97}, "sites": [["Cu", "1a", 0, 0, 0], ["Cu", "1a", 0.4993, 0.8712, 0.3973], ["Zn", "1a", 0.0033, 0.2028, 0.4015], ["Zn", "1a", 0.4972, 0.265, 0.2067], ["Zn", "1a", 0.496, 0.4629, 0.5892], ["Zn", "1a", 0.4987, 0.6697, 0.0017], ["Zn", "1a", 0.9903, 0.4022, 0.7944], ["Zn", "1a", 0.9972, 0.7995, 0.598], ["In", "1a", 0.499, 0.0616, 0.7994], ["In", "1a", 0.9978, 0.5984, 0.1997], ["S", "1a", 0.3627, 0.9988, 0.0099], ["S", "1a", 0.3657, 0.4143, 0.7971], ["S", "1a", 0.3674, 0.7907, 0.5868], ["S", "1a", 0.3694, 0.1957, 0.3999], ["S", "1a", 0.3907, 0.6001, 0.2006], ["S", "1a", 0.8624, 0.88, 0.4077], ["S", "1a", 0.8675, 0.2478, 0.1984], ["S", "1a", 0.8677, 0.6714, 0.9895], ["S", "1a", 0.8672, 0.4698, 0.5974], ["S", "1a", 0.8913, 0.0678, 0.8014]], "relaxed_in": "r²SCAN", "starting_structure": "a calculated one from the Materials Project", "slab": {"atoms": 60, "thickness_A": 18.9, "surface_cell": {"a": 6.32, "b": 10.17, "gamma": 90.0}}}, "ground_state": {"method": "r²SCAN", "program": "dft", "energy_above_hull_meV_per_atom": 11, "magnetic_order": "none"}, "notes_on_the_results": {"notes": ["As cut, the slab has an electric field inside, from a polar cut or from charge that passes between its sides, and it wasn't relaxed. Another termination of this face needn't have one. Such a field tilts a slab's levels, and makes its energy depend on its thickness. So its figures are unreliable, and none is given as a value."], "on_the_method": {"known_error": "None applies, since it gives no value."}}, "run_times": {"this_property": ["The learned potential PET-OMat, first guess at the structure, which DFT may not use (20 atoms): 6 s on 4 vCPUs (AMD EPYC).", "The learned potential PET-OMat, screening and relaxations of candidate slabs, 6 runs (at most 128 atoms): from 62 s (1 face) to 9.1 min (19 faces) on 16 vCPUs (AMD EPYC), summing to 19 min.", "r²SCAN single point, 32 runs: from 17 s (20 atoms, 48 k-points) to 15 min (100 atoms, 36 k-points, cell with vacuum) on 16 vCPUs (Intel Xeon), summing to 1.8 h.", "r²SCAN single point, 2 runs (20 atoms, 32 k-points): 30 to 31 s each on 4 vCPUs (Intel Xeon 6975P-C).", "r²SCAN single point (20 atoms, 120 k-points): 34 s on 16 vCPUs (Intel Xeon).", "r²SCAN relaxation in a fixed cell, 5 runs (cell with vacuum): from 47 s (80 atoms, 3 k-points, 4 steps) to 5.0 min (100 atoms, 18 k-points, 4 steps) on 16 vCPUs (Intel Xeon), summing to 13 min.", "HSE06 single point (20 atoms, 36 k-points): 39 s on 32 vCPUs (AMD EPYC).", "r²SCAN single point with band energies, 2 runs: 13 s (20 atoms, 36 k-points, bands at 1 k-point) and 5.5 min (120 atoms, 8 k-points, bands at 11 k-points, cell with vacuum) on 16 vCPUs (Intel Xeon).", "r²SCAN single point with band energies (20 atoms, 24 k-points, bands at 1 k-point): 32 s on 4 vCPUs (Intel Xeon).", "HSE06 single point, 2 runs (cell with vacuum): 3.2 min (80 atoms, 2 k-points) and 15 min (60 atoms, 8 k-points) on 16 vCPUs (Intel Xeon).", "Together these used 44 vCPU-hours.", "These runs were for 11 cuts of its faces together."]}}